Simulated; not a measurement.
{"formula": "AgInSeS", "space_group": "I2_12_12_1", "property": "refractive index and optical absorption", "method": {"name": "r²SCAN+rVV10 by independent particles, moved to HSE06's gap, without excitons, local fields, phonons or spin–orbit coupling", "program": "dft", "known_error": "In our tests on 54 crystals with direct gaps over 1.2 eV, it missed the refractive index measured below the gap by 3% on average, while Abbe numbers were about a quarter too high, and absorption near the edge was often only half the measured."}, "notes": ["The onsets share the error of HSE06's gap. In our tests on 80 compounds of Cu or Ag, HSE06 missed the measured gap by 0.35 eV on average, and was usually too narrow.", "The remaining notes are on the crystal's structure and ground state.", "r²SCAN+rVV10 puts Cu's and Ag's filled d levels too high, so such a compound's gap is typically 0.6 to 1.1 eV too narrow, and can close."], "caution": "Some of these results are doubtful; see the notes after them.", "values": {"refractive_index_at_long_wavelengths": 2.61, "electronic_permittivity": 6.82, "refractive_index_at_589_nm": 2.79, "refractive_index_at_589_nm_by_polarisation": {"along a": 2.8, "along b": 2.85, "along c": 2.71}, "birefringence_at_long_wavelengths": 0.018, "birefringence_at_589_nm": 0.142, "abbe_number": null, "onset_of_direct_absorption_at_1_per_μm_eV": 1.33, "onset_above_band_gap_eV": 0.1, "onset_of_direct_absorption_at_10_per_μm_eV": 2.61, "direct_absorption_at_589_nm_per_μm": 6.8, "efficiency_of_an_ideal_solar_cell_0.5_μm_thick_by_direct_absorption_percent": 30.3}, "structure": {"cell": {"a": 5.875, "b": 6.081, "c": 11.544}, "sites": [["Ag", "4c", 0, 0.25, 0.1054], ["In", "4c", 0, 0.25, 0.6253], ["Se", "4a", 0.757, 0, 0.25], ["S", "4b", 0.25, 0.9792, 0]], "relaxed_in": "r²SCAN+rVV10", "starting_structure": "a calculated one from the Materials Project"}, "ground_state": {"method": "r²SCAN+rVV10", "program": "dft", "energy_above_hull_meV_per_atom": 5, "magnetic_order": "none"}, "notes_on_the_results": {"notes": ["Every transition is moved up by 0.62 eV, which makes the least direct gap 1.23 eV, as in HSE06. That is also its band gap.", "The transition across r²SCAN+rVV10's least direct gap, at Γ, is allowed: its Kane energy 2|p|²/m is 1.99 eV, as a mean over polarisations (0.00 along a, 0.00 along b and 6.0 along c). Another strong transition lies only 0.14 eV higher, and isn't counted.", "Some polarisation reaches 1 per μm at 1.25 eV, and at 1.52 eV all of them do, a spread of 0.27 eV. By axis, it is first reached at 1.38 eV along a, 1.52 eV along b and 1.25 eV along c.", "Up to 8 eV, the mean ε₂, smoothed, has peaks of 5.0 at 4.1 eV and 8.6 at 7.0 eV.", "Light of 589 nm lies above the direct gap, so the index there is the real part of a complex one, which we haven't tested and which can change fast with the wavelength. The mean index rises by 0.0244 from 656 to 486 nm, for an Abbe number of 73.3, which doesn't count, since the crystal absorbs at or near those wavelengths.", "Sunlight (AM1.5G) offers 38.3 mA/cm² above the band gap of 1.23 eV, of which a film 500 nm thick on a mirror, with no reflection at its front, absorbs 35.1. With only the radiative loss of a perfect absorber with that gap, a film's efficiency would be 30.3%. That is as uncertain as the absorption near the edge.", "The shift exceeds the gap that it corrects, so the strength of the absorption near the edge is uncertain."]}, "run_times": {"this_property": ["HSE06 single point with band energies (8 atoms, 75 k-points, bands at 1 k-point): 27 s on 16 vCPUs (AMD EPYC).", "r²SCAN+rVV10 single point with independent-particle optics, 2 runs (8 atoms, 144 k-points): 35 s (1 k-point for the optics, 13 empty bands) and 5.3 min (38 empty bands) on 4 vCPUs (AMD EPYC).", "Together these used 31 vCPU-minutes."]}}